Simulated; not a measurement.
{"material": "amorphous Ta₃₄La₃₀Ti₂₇Si₉ oxide", "family": "optical oxide films and glasses", "design": {"base": "Ta", "second": "Ti", "second_percent": 27, "third": "Si", "third_percent": 9, "fourth": "La", "fourth_percent": 30}, "nominal_atomic_percent": {"La": 9.93, "O": 66.89, "Si": 2.98, "Ta": 11.26, "Ti": 8.94}, "method": "One cell of this glass, which learned potentials quenched from the melt and DFT then relaxed. One cell's values scatter about the glass's. Springs kept the hot anions from pairing. So fast a quench leaves more disorder than a real glass has, and the composition may really crystallise or unmix. VASP then calculated the cells in r²SCAN+rVV10 at one k-point, without spin. A cell counts as relaxed if no force is over 0.15 eV/Å. A learned potential proposes how the ions follow a strain or a field, and directions in which it slides are pinned. That can leave one cell's modulus a fifth too high. The moduli are Voigt's averages, an upper bound. Neighbours are counted within 1.32 times the cation's usual distance to its three nearest anions, and their means are over the cations. The mean bond length averages each kind of bond's median. The formation energy is from the elements' crystals and molecules, whose runs had their own cutoff and k-meshes, with no correction. The electrons' responses are plain r²SCAN's. The spectrum is of independent electrons on a finer mesh, with the empty bands raised by HSE06's shift. Tauc's line is fitted where α is 30,000 to 200,000 per cm, and no gap is given where it ends well below the cells' lowest transitions. The index is at 633 nm, from ε∞ in a finite field, with that spectrum's dispersion.", "check_against_measurements": {"summary": "Against measurements on dense films and bulk glasses of oxides and oxynitrides, this method's mean error, and its root-mean-square error in a change, were: density 1% low and 5% (45 cases); Young's modulus 18% low and 21% (29 cases); index 1% high and 3% (34 cases); dielectric constant κ 3% low and 37% (76 cases); Tauc gap 13% low and 23% (31 cases, and 1 with no value). Over amorphous materials of all sorts, they were 1% high and 2% for 50 bond lengths, and 1% high and 13% for 53 coordination numbers. No formation energy or thermal conductivity was compared.", "properties": {"density": {"bar": "met", "least_change_taken_as_resolved": "12%"}, "Young's modulus": {"bar": "missed, with an error in a change of 21% (23% among films), against a bar of 11% and 64% for predicting no change", "least_change_taken_as_resolved": "26%"}, "refractive index": {"bar": "missed, with an error in a change of 4.1% among films, against a bar of 3.5% and 19% for predicting no change", "least_change_taken_as_resolved": "7%"}, "dielectric constant κ": {"bar": "missed, with an error in a change of 37% (45% among films), against a bar of 15% and 90% for predicting no change", "least_change_taken_as_resolved": "57%"}, "Tauc gap": {"bar": "missed, with an error in a change of 23%, against a bar of 9% and 39% for predicting no change", "least_change_taken_as_resolved": "26%"}, "mean bond length": {"bar": "missed, with an error in a change of 2.7% among films, against a bar of 2% and 22% for predicting no change", "least_change_taken_as_resolved": "4%"}, "mean coordination number": {"bar": "missed, with an error in a change of 13% (15% among films), against a bar of 10% and 69% for predicting no change", "least_change_taken_as_resolved": "17%"}}}, "known_limit": "In the comparison with measurements, five of nine films with much La or Zr had a calculated κ of 1.6 to 1.8 times the measured one, though two of LaLuO₃ had a third too little. So a rise in κ that comes from adding either may not be real.", "atoms_in_the_cell": {"La": 9, "O": 65, "Si": 3, "Ta": 11, "Ti": 9}, "density_g_per_cm3": 6.24, "youngs_modulus_gpa": 91.423, "mean_coordination": 6.219, "mean_bond_length_angstrom": 2.168, "formation_energy_ev_per_atom": -3.35, "static_dielectric_constant": 22.715, "refractive_index": 2.127, "tauc_gap_ev": 4.334, "bulk_modulus_gpa": 87.238, "shear_modulus_gpa": 34.49, "electronic_dielectric_constant": 4.348, "hse06_gap_between_levels_at_gamma_ev": 4.613, "failures": [], "structure_from_the_learned_potential": {"cubic_cell_side_angstrom": 10.863, "positions_angstrom": {"La": [[0.951, 4.689, 2.567], [5.662, 7.708, 4.014], [2.163, 0.32, 8.645], [7.0, 2.841, 6.028], [8.445, 9.982, 2.195], [3.961, 6.956, 0.121], [2.364, 6.958, 5.717], [2.447, 2.713, 5.605], [7.481, 7.114, 7.42]], "O": [[8.007, 2.813, 0.87], [3.629, 1.374, 10.275], [1.79, 8.867, 7.271], [3.002, 4.091, 3.871], [4.894, 9.573, 10.696], [10.798, 2.974, 0.984], [3.407, 6.755, 8.608], [5.522, 4.786, 3.278], [2.496, 4.017, 10.021], [9.952, 0.943, 2.446], [8.928, 10.729, 10.655], [0.933, 6.261, 7.749], [6.61, 2.709, 9.413], [5.996, 6.979, 1.267], [1.41, 10.734, 3.017], [0.957, 2.783, 8.049], [9.317, 3.669, 6.988], [8.855, 8.974, 4.99], [3.933, 8.944, 5.23], [4.411, 0.804, 4.503], [2.71, 4.582, 7.271], [5.011, 4.847, 9.607], [7.361, 6.544, 5.055], [4.834, 3.478, 6.573], [1.172, 6.991, 1.845], [6.298, 9.938, 3.364], [9.115, 3.342, 4.49], [6.438, 9.05, 6.163], [1.546, 0.241, 0.403], [8.644, 9.354, 7.717], [4.534, 10.027, 8.058], [6.813, 0.602, 1.202], [6.202, 8.13, 9.04], [9.973, 5.75, 3.849], [10.681, 0.239, 8.533], [8.516, 0.531, 4.57], [8.793, 7.738, 0.095], [10.794, 8.418, 9.549], [6.664, 10.86, 9.298], [9.928, 5.611, 0.934], [10.663, 8.959, 1.55], [1.284, 6.391, 10.265], [7.62, 5.111, 10.365], [0.906, 4.668, 5.35], [0.031, 1.534, 5.933], [6.552, 2.228, 3.515], [0.828, 2.419, 3.567], [5.293, 3.181, 1.051], [1.024, 8.174, 4.301], [6.3, 0.599, 6.199], [7.813, 4.934, 2.239], [2.517, 9.014, 10.002], [4.873, 6.373, 6.388], [8.535, 1.11, 7.123], [3.089, 0.676, 6.624], [6.705, 4.831, 7.854], [10.35, 4.561, 9.441], [3.421, 5.108, 1.521], [3.63, 6.587, 3.67], [2.382, 2.586, 1.56], [9.197, 2.287, 9.587], [9.577, 6.488, 6.23], [4.138, 0.524, 1.879], [8.2, 7.598, 2.697], [3.115, 8.88, 1.786]], "Si": [[3.961, 5.096, 3.07], [5.617, 9.614, 9.22], [6.561, 4.315, 9.426]], "Ta": [[4.573, 10.461, 6.09], [0.922, 1.337, 1.79], [9.999, 1.735, 4.315], [7.756, 6.446, 1.151], [4.521, 5.05, 7.596], [1.228, 4.598, 8.767], [7.528, 1.275, 10.473], [1.766, 7.787, 8.744], [7.928, 10.285, 6.124], [10.724, 7.26, 0.41], [1.395, 8.857, 2.662]], "Ti": [[3.604, 2.986, 0.274], [6.588, 3.545, 2.249], [9.65, 9.851, 9.193], [8.944, 7.158, 4.482], [5.518, 0.665, 3.064], [3.448, 10.389, 0.618], [10.049, 4.847, 5.563], [9.461, 3.697, 0.007], [9.942, 2.137, 7.756]]}}, "structure_relaxed_by_dft": {"cubic_cell_side_angstrom": 10.847, "positions_angstrom": {"La": [[0.963, 4.692, 2.584], [5.64, 7.691, 3.957], [2.189, 0.34, 8.653], [7.002, 2.831, 6.036], [8.424, 9.966, 2.175], [3.953, 6.93, 0.091], [2.398, 6.939, 5.73], [2.455, 2.679, 5.585], [7.394, 7.13, 7.377]], "O": [[7.986, 2.801, 0.871], [3.642, 1.426, 10.223], [1.782, 8.883, 7.264], [3.037, 4.025, 3.834], [4.869, 9.572, 10.707], [10.757, 2.973, 1.025], [3.373, 6.717, 8.561], [5.548, 4.81, 3.26], [2.555, 4.053, 9.952], [9.936, 0.926, 2.468], [8.919, 10.724, 10.647], [0.9, 6.262, 7.713], [6.588, 2.707, 9.392], [5.981, 6.941, 1.248], [1.409, 10.692, 3.006], [0.988, 2.76, 8.045], [9.321, 3.665, 6.972], [8.833, 8.996, 4.982], [3.913, 8.907, 5.209], [4.42, 0.784, 4.495], [2.692, 4.596, 7.201], [5.045, 4.884, 9.587], [7.343, 6.568, 5.032], [4.824, 3.435, 6.599], [1.211, 6.98, 1.804], [6.278, 9.927, 3.332], [9.098, 3.359, 4.464], [6.398, 9.052, 6.138], [1.558, 0.239, 0.4], [8.614, 9.329, 7.716], [4.508, 10.004, 8.056], [6.786, 0.609, 1.211], [6.158, 8.107, 9.053], [9.951, 5.761, 3.836], [10.666, 0.242, 8.53], [8.462, 0.585, 4.607], [8.777, 7.758, 0.115], [10.773, 8.415, 9.538], [6.649, 10.836, 9.289], [9.91, 5.609, 0.916], [10.654, 8.936, 1.575], [1.258, 6.355, 10.218], [7.652, 5.091, 10.346], [0.908, 4.67, 5.292], [0.023, 1.537, 5.944], [6.539, 2.236, 3.527], [0.849, 2.387, 3.568], [5.3, 3.156, 1.071], [0.977, 8.096, 4.316], [6.274, 0.611, 6.248], [7.846, 4.921, 2.233], [2.509, 8.967, 10.014], [4.902, 6.347, 6.382], [8.525, 1.112, 7.161], [3.068, 0.655, 6.608], [6.726, 4.815, 7.819], [10.364, 4.501, 9.432], [3.439, 5.082, 1.497], [3.595, 6.542, 3.657], [2.362, 2.602, 1.518], [9.167, 2.289, 9.589], [9.53, 6.488, 6.224], [4.093, 0.546, 1.88], [8.168, 7.592, 2.7], [3.143, 8.835, 1.829]], "Si": [[3.975, 5.061, 3.048], [5.584, 9.601, 9.228], [6.583, 4.316, 9.394]], "Ta": [[4.564, 10.432, 6.076], [0.92, 1.347, 1.794], [9.975, 1.738, 4.322], [7.756, 6.44, 1.151], [4.508, 5.03, 7.595], [1.247, 4.604, 8.731], [7.51, 1.283, 10.452], [1.739, 7.783, 8.719], [7.904, 10.294, 6.144], [10.713, 7.265, 0.403], [1.401, 8.809, 2.696]], "Ti": [[3.617, 2.999, 0.262], [6.61, 3.535, 2.246], [9.626, 9.847, 9.184], [8.94, 7.182, 4.488], [5.508, 0.676, 3.025], [3.407, 10.324, 0.668], [10.032, 4.86, 5.537], [9.439, 3.72, 0.028], [9.952, 2.148, 7.768]]}}, "run_times": ["melt and quench on the learned potential PET-MAD-S 1.6 (with VASP's single points, to correct its pressure), 6 runs (97 to 103 atoms): 4,787 to 5,941 s each on 4 vCPUs (Intel Xeon).", "r²SCAN+rVV10 relaxation in VASP, 6 runs (97 to 103 atoms): 478 to 2,259 s each on 16 vCPUs (AMD EPYC, Intel Xeon).", "r²SCAN response to a field in VASP, 4 runs (97 to 103 atoms): 1,527 to 3,939 s each on 16 vCPUs (AMD EPYC, Intel Xeon).", "a step, with no result: 5,561 s on 16 vCPUs (AMD EPYC).", "r²SCAN+rVV10 force constants in VASP, 4 runs (97 to 103 atoms): 894 to 1,994 s each on 16 vCPUs (AMD EPYC, Intel Xeon).", "r²SCAN+rVV10 elastic constants in VASP, 6 runs (97 to 103 atoms): 1,249 to 3,313 s each on 16 vCPUs (AMD EPYC, Intel Xeon).", "HSE06 levels in VASP, 4 runs (97 to 103 atoms): 391 to 856 s each on 16 vCPUs (AMD EPYC, Intel Xeon).", "r²SCAN optical spectrum in VASP, 4 runs (97 to 103 atoms): 779 to 1,464 s each on 16 vCPUs (AMD EPYC)."]}